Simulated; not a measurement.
{"formula": "RbGdMo2O8", "space_group": "P-3m1", "property": "Mössbauer parameters", "of": {"nucleus": "155Gd"}, "method": {"name": "r²SCAN", "program": "dft", "known_error": "In our tests its isomer shifts missed 17 measured ones by 0.02 mm/s on average, of a range of 0.7."}, "notes": ["The parameters are for atoms at rest. Velocities are for the γ ray of 86.5 keV. The coupling is eQVzz, for the ground level's tabulated quadrupole moment Q of +1270 mb (Stone, IAEA, INDC(NDS)-0833, 2021).", "The isomer shift is against a source in SmPd₃, from the density at the nucleus by a straight line that is fitted to the measured shifts of 17 sites. Thirteen of those sites are in closely related silicides, and none is in an oxide. In our tests on three metals, Vzz was 0.4 to 1.6 times the measured one.", "Spin–orbit coupling is left out, which can move the gradients at and beside Gd. In our tests it moved some heavy elements' by next to nothing, and Bi's in Bi₂Se₃ by over half.", "The gradients are those of the magnetic state, whose order, uneven filling of the orbitals or slight distortion can give a site a gradient or an asymmetry that the structure's symmetry forbids.", "The remaining notes are on the crystal's structure and ground state.", "In a wide-gap oxide of Ti, V, Nb, Ta, Mo or W, the gap in r²SCAN is typically 0 to 15% below the measured edge of absorption, by our tests.", "r²SCAN can choose the wrong magnetic order, or give one to a crystal that really has none."], "caution": "The crystal's structure or ground state is in some doubt; see the notes after the results.", "values": {"sites": {"Gd": {"isomer_shift_mm_per_s": 0.53, "quadrupole_coupling_mm_per_s": -4.43, "Vzz_1e21_V_per_m2": -10.1, "asymmetry": 0, "Vzz_axis": "along c"}}}, "structure": {"cell": {"a": 6.009, "c": 7.753}, "sites": [["Rb", "1a", 0, 0, 0], ["Gd", "1b", 0, 0, 0.5], ["Mo", "2d", "1/3", "2/3", 0.2418], ["O", "2d", "1/3", "2/3", 0.0198], ["O", "6i", 0.1714, 0.8286, 0.3163]], "relaxed_in": "r²SCAN", "starting_structure": "a calculated one from the Open Quantum Materials Database"}, "ground_state": {"method": "r²SCAN", "program": "dft", "energy_above_hull_meV_per_atom": 38, "magnetic_order": "ferromagnetic", "kind_of_order_is_decided_in_this_method": false}, "notes_on_the_results": {"notes": ["No hyperfine field is given, since in our tests at Eu and Gd its contact part was 3 to 8 times the whole measured field.", "The remaining notes are on the crystal's structure and ground state.", "The crystal lies 38 meV per atom above another structure of this formula, one from the Materials Project in space group Pbcn.", "The magnetic order is undecided, since the lowest states are too close to rank with confidence.", "The gap depends on the order: in r²SCAN and on the same k-points, another state, with opposed spins and no net moment, has a gap that is 0.06 eV wider."]}, "run_times": {"this_property": ["r²SCAN single point with electric field gradients (12 atoms, 144 k-points, spin-polarised): 57 s on 4 vCPUs (Intel Xeon)."]}}